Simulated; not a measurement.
{"formula": "C10H10O6", "space_group": "P-1", "property": "Bader charges", "method": {"name": "r²SCAN+rVV10, with Bader's analysis of the density", "program": "our DFT code", "known_error": "In our tests on over 100 crystals, our DFT code's and VASP's mean charges of an element differed by 0.01 e in the median, and by about 0.3 e at most, in perchlorates, where our DFT code's match a calculation with all the electrons."}, "notes": ["Sites are numbered by element in the order of the structure's list, and are given only where an element's atoms differ by 0.05 e or more.", "A Bader charge is not an oxidation state: in a salt it's usually smaller, and in an alloy it also counts how the atoms share the space.", "Our own script averages the atoms' charges, and gives any maximum of the density on a bond between two like atoms of a non-metal or metalloid to those atoms.", "The remaining notes are on the crystal's structure and ground state.", "In a crystal of molecules, the gap in r²SCAN+rVV10 was typically 35 to 45% narrower than by G₀W₀ in our tests."], "structure": {"cell": {"a": 6.609, "b": 6.916, "c": 11.121, "alpha": 73.86, "beta": 74.5, "gamma": 69.66}, "sites": [["C", "2i", 0.0273, 0.2045, 0.3492], ["C", "2i", 0.1154, 0.7309, 0.5299], ["C", "2i", 0.2123, 0.2298, 0.7511], ["C", "2i", 0.2291, 0.3654, 0.8183], ["C", "2i", 0.2894, 0.6705, 0.9262], ["C", "2i", 0.3745, 0.1648, 0.6498], ["C", "2i", 0.3822, 0.8138, 0.9606], ["C", "2i", 0.4146, 0.4341, 0.7814], ["C", "2i", 0.4206, 0.6272, 0.3208], ["C", "2i", 0.4417, 0.7604, 0.3867], ["H", "2i", 0.0127, 0.7791, 0.4578], ["H", "2i", 0.0691, 0.1737, 0.7788], ["H", "2i", 0.1012, 0.4138, 0.8974], ["H", "2i", 0.1469, 0.7664, 0.8817], ["H", "2i", 0.1798, 0.5584, 0.5503], ["H", "2i", 0.2373, 0.566, 1.0144], ["H", "2i", 0.2878, 0.2478, 0.235], ["H", "2i", 0.2818, 0.5665, 0.3447], ["H", "2i", 0.3158, 1.01, 0.0655], ["H", "2i", 0.3604, 0.0581, 0.5993], ["O", "2i", 0.0046, 0.9018, 0.7101], ["O", "2i", 0.1941, 0.285, 0.3156], ["O", "2i", 0.2467, 0.9166, 0.0463], ["O", "2i", 0.2884, 0.824, 0.4887], ["O", "2i", 0.4317, 0.1711, 0.0878], ["O", "2i", 0.459, 0.5581, 0.8416]], "relaxed_in": "r²SCAN+rVV10", "starting_structure": "a measured one from the Crystallography Open Database"}, "values": {"mean_charges_e": {"C": 0.52, "H": 0.2, "O": -1.21}, "charges_of_unlike_sites_e": {"C1": 1.7, "C2": 0.47, "C3": -0.04, "C4": -0.03, "C5": 0.49, "C6": -0.03, "C7": 1.7, "C8": 0.47, "C9": 0.01, "C10": 0.49, "H1": 0.09, "H2": 0.09, "H3": 0.03, "H4": 0.14, "H5": 0.09, "H6": 0.08, "H7": 0.65, "H8": 0.1, "H9": 0.66, "H10": 0.1, "O1": -1.25, "O2": -1.22, "O3": -1.23, "O4": -1.16, "O5": -1.26, "O6": -1.17}, "mean_basin_volumes_Å3": {"C": 8.3, "H": 5.0, "O": 15.1}}, "ground_state": {"method": "r²SCAN+rVV10", "program": "our DFT code", "energy_above_hull_meV_per_atom": 214, "magnetic_order": "none"}, "notes_on_the_results": {"notes": ["The remaining notes are on the crystal's structure and ground state.", "Its volume ends 6% smaller than in the measured structure from which it began. The calculation leaves out thermal and zero-point expansion."]}, "run_times": {"this_property": ["Our DFT code, r²SCAN+rVV10 single point with Bader charges (52 atoms, 90 k-points): 44 s on 16 vCPUs (Intel Xeon)."]}}